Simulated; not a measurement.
{"formula": "K3Cu3P2", "space_group": "R-3m", "property": "band gap under pressure", "method": {"name": "r²SCAN, from cells of slightly less and more volume with the shape and atoms relaxed, at 0 K", "program": "dft", "known_error": "In our tests of r²SCAN on nine mostly stiff crystals without moments, the gap's dE/d ln V was on average 1.0 eV from the measured one and its dE/dP 7 meV per GPa, though a soft crystal's error per GPa can be many times that."}, "notes": ["The remaining notes are on the crystal's structure and ground state.", "The gap in r²SCAN is typically 20 to 30% too narrow, by our tests."], "caution": "Some of these results are doubtful; see the notes after them.", "structure": {"cell": {"a": 5.674, "c": 19.913}, "sites": [["K", "3a", 0, 0, 0], ["K", "6c", 0, 0, 0.4084], ["Cu", "9d", 0.5, 0, 0.5], ["P", "6c", 0, 0, 0.243]], "relaxed_in": "r²SCAN", "starting_structure": "a measured one from the Crystallography Open Database"}, "values": {"gap_slope_with_pressure_meV_per_GPa": -51.2, "gap_slope_with_log_volume_eV": 1.51, "least_direct_gap_slope_with_log_volume_eV": null, "hydrostatic_bulk_modulus_GPa": 29.4}, "ground_state": {"method": "r²SCAN", "program": "dft", "energy_above_hull_meV_per_atom": 0, "band_gap_eV": 1.45, "magnetic_order": "none"}, "notes_on_the_results": {"notes": ["With 2% less and more volume (steps of 0.02 in ln V), and the shape and atoms relaxed, the pressure changes by +0.62 and −0.56 GPa, which is a bulk modulus of 29.4 GPa. Each 1% of volume changes a by 0.41% and c by 0.19%.", "The r²SCAN gap changes by −30 meV when squeezed and by +30 meV when stretched, so dE/d ln V is 1.51 eV and dE/dP is −51.2 meV per GPa.", "The least direct gap changes by −62 meV when squeezed and by −5 meV when stretched. Those make no single slope. The squeezed side alone gives a dE/d ln V of 3.09 eV and the stretched side −0.24, and neither counts as a result."]}, "run_times": {"this_property": ["r²SCAN relaxation in a fixed cell, 5 runs (8 atoms, 245 k-points): from 6 s (2 steps) to 10 s (3 steps) on 16 vCPUs (AMD EPYC), summing to 41 s.", "r²SCAN single point with band energies, 3 runs (8 atoms, 4×4×4 k-mesh): from 7 s (bands at 30 k-points) to 8 s (bands at 28 k-points) on 4 vCPUs (AMD EPYC), summing to 23 s.", "Together these used 12 vCPU-minutes."]}}